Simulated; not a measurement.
{"formula": "Fe2As", "space_group": "P4/nmm", "property": "the elastic constants, and the bulk, shear and Young's moduli", "method": {"name": "small strains, starting from the crystal as relaxed in AM05", "program": "VASP 6.6.1", "run_in": "AM05", "as_run": ["VASP strained the relaxed crystal, in AM05."], "in_general": "The cell is strained slightly along each independent direction, its atoms are relaxed, and the elastic constants are read from the stresses, in the ground state's own method and magnetic order. The moduli are Hill's means for a dense polycrystal at 0 K. They say how a perfect crystal gives at first, and nothing of when it yields or breaks. Our DFT code, VASP or ABINIT gives the forces and stresses, and our own scripts fit the constants to them. Outside our DFT code they also relax the atoms, and they correct VASP's stress for its cutoff."}, "notes": ["VASP strained the relaxed crystal, in AM05."], "structure": {"origin_choice": 2, "cell": {"a": 3.543, "c": 5.778}, "sites": [["Fe", "2a", 0.75, 0.25, 0], ["Fe", "2c", 0.25, 0.25, 0.3302], ["As", "2c", 0.25, 0.25, 0.7333]], "relaxed_in": "AM05", "starting_structure": "a measured one from the Crystallography Open Database"}, "values": {"bulk_modulus_in_GPa": 175, "shear_modulus_in_GPa": 48, "Young's_modulus_in_GPa": 132}, "notes_on_the_results": {"notes": ["Elastic constants in GPa (atoms relaxed under strains of about 2%, x along a and y in the plane of a and b): C₁₁ = 235, C₁₂ = 114, C₁₃ = 144, C₃₃ = 349, C₄₄ = 26.4, C₆₆ = 77.1.", "A polycrystal, by Hill's mean: bulk modulus 175 GPa, shear modulus 48.0 GPa, Young's modulus 132 GPa, Poisson's ratio 0.37."]}, "run_times": {"this_calculation": ["The learned potential PET-OMat, finite-difference Hessian to precondition DFT's relaxation, 5 runs (12 atoms): 12 s each on 4 vCPUs (Intel Xeon), summing to 60 s.", "VASP, AM05 relaxation in a fixed cell for the elastic constants, 5 runs (12 atoms, 1,280 k-points, spin-polarised): from 27 min (2 steps) to 2.7 h (4 steps) on 16 vCPUs, summing to 7.9 h.", "Together these used 127 vCPU-hours."]}}